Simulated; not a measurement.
{"formula": "Hf3TeBr7", "space_group": "Cm", "property": "effective masses", "method": {"name": "r²SCAN+rVV10 without spin–orbit coupling or phonons, as the bare bands' conductivity masses, averaged over each edge's carriers at 300 K", "program": "The DFT code and BoltzTraP2 26.3.1", "known_error": "We have no test on magnets or on bands as narrow as its holes', whose masses depend strongly on the functional, and whose real carriers often hop as small polarons."}, "notes": ["The layers lie in the ab plane.", "A carrier's mass is the harmonic mean over directions.", "The distance to the next band is the least at one k-point, among the states within 0.1 eV of the edge.", "The moments are held in their order, which a real crystal may have lost at 300 K. Another order, even of nearly the same energy, can halve or double a heavy mass.", "Values are capped at 50 mₑ. A heavier mass is only rough, and the interpolation's noise can make it far too light.", "The remaining notes are on the crystal's structure and ground state.", "Without a U, the gap in r²SCAN+rVV10 of a compound with moments on an open d shell can be several times too narrow.", "r²SCAN+rVV10 can choose the wrong magnetic order, or give one to a crystal that really has none."], "caution": "Some of these results are doubtful; see the notes after them.", "structure": {"cell": {"a": 12.775, "b": 7.515, "c": 6.819, "beta": 90.6}, "sites": [["Hf", "2a", 0, 0, 0], ["Hf", "4b", 0.2102, 0.2208, 0.0067], ["Te", "2a", 0.1513, 0, 0.316], ["Br", "2a", 0.3118, 0, 0.773], ["Br", "2a", 0.6379, 0, 0.2114], ["Br", "2a", 0.8054, 0, 0.7818], ["Br", "4b", 0.0548, 0.253, 0.7512], ["Br", "4b", 0.3931, 0.2568, 0.2115]], "relaxed_in": "r²SCAN+rVV10", "starting_structure": "a calculated one from the Alexandria database"}, "values": {"electron_mass_mₑ": 2.7, "electron_masses_by_direction_mₑ": {"along b": 0.99, "at 6° from [10−1]": 14, "at 22° from the normal to the ab plane": "over 50"}, "electron_mass_within_layers_mₑ": 1.9, "electron_density_of_states_mass_mₑ": 4.2, "effective_density_of_conduction_states_at_300_K_per_cm3": 2.1e+20, "distance_to_the_next_conduction_band_of_its_spin_eV": 0.16, "hole_mass_mₑ": 11, "hole_masses_by_direction_mₑ": {"along b": 4.4, "at 5° from a": 26, "at 5° from the normal to the ab plane": "over 50"}, "hole_mass_within_layers_mₑ": 7.6, "hole_density_of_states_mass_mₑ": 8.7, "effective_density_of_valence_states_at_300_K_per_cm3": 6.4e+20, "distance_to_the_next_valence_band_of_its_spin_eV": 0.05}, "ground_state": {"method": "r²SCAN+rVV10", "program": "dft", "energy_above_hull_meV_per_atom": 18, "magnetic_order": "antiferromagnetic"}, "notes_on_the_results": {"notes": ["Electrons: 0.99 mₑ along b, 14.1 at 6° from [10−1] and 60 at 22° from the normal to the ab plane, with a harmonic mean of 2.72. Within the layers the mass runs from 0.99 mₑ along b to 15.9 along a, with a harmonic mean of 1.86. Their density-of-states mass, with all bands and valleys, is 4.18 mₑ. At the edge's own wavevector, the next band of its spin lies 0.30 eV higher. Among the states within 0.1 eV of the edge, that vertical distance falls to about 0.16 eV.", "Holes: 4.41 mₑ along b, 26.3 at 5° from a and 94 at 5° from the normal to the ab plane, with a harmonic mean of 10.9. Within the layers the mass runs from 4.41 mₑ along b to 26.4 along a, with a harmonic mean of 7.56. Their density-of-states mass, with all bands and valleys, is 8.69 mₑ. At the edge's own wavevector, the next band of its spin lies 0.13 eV lower. Among the states within 0.1 eV of the edge, that vertical distance falls to about 0.05 eV.", "The gap of these bands, 0.52 eV, is well under HSE06's, 0.95, so their edges may be other states than the real ones, or have other shapes.", "The magnetic cell is twice as large as the crystal's primitive cell. That folds the bands, so the next band can be the same one, brought from another wavevector.", "The remaining notes are on the crystal's structure and ground state.", "The crystal's relaxation began in space group P3m1 with 11 atoms in the primitive cell, and didn't keep that symmetry."]}, "run_times": {"this_property": ["r²SCAN+rVV10 single point with band energies, 6 runs (22 atoms, 72 k-points, spin-polarised): from 33 s (bands at 32 k-points) to 8.3 min (bands at 320 k-points) on 16 vCPUs, summing to 19 min.", "BoltzTraP2, band interpolation and Boltzmann transport (22 atoms, 12 bands, 298 irreducible k-points): 3 s on 4 vCPUs (AMD EPYC).", "Together these used 5.1 vCPU-hours."]}}